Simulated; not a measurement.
{"formula": "Ge3N4", "space_group": "Fd-3m", "property": "an insulator's gap by self-consistent GW, with excitons in the screening", "method": {"name": "QSGW with the vertex, starting from the crystal as relaxed in r²SCAN", "program": "VASP 6.6.1; our DFT code", "as_run": ["QSGW with the vertex, by VASP on top of our DFT code's G₀W₀, on the structure that r²SCAN relaxed in our DFT code, without spin–orbit coupling or phonons. Starting from HSE06, the levels and orbitals are iterated in both G and the screening, first plainly and then with the attraction between electrons and holes in the screening."], "by_quantity": ["band gap, least direct gap: QSGW with the vertex"], "in_general": "Quasiparticle self-consistent GW, with a vertex that adds the attraction between electrons and holes to its screening, and so removes most of plain QSGW's excess. A like method missed measured gaps by 0.3 eV on average over 101 crystals (Großmann and colleagues, 2025). Spin–orbit coupling and phonons, which both narrow gaps, are left out. Our DFT code calculates the first step and VASP the further cycles. Our own scripts extrapolate the first step in plane waves and k-points, add the cycles' change, corrected for their coarse mesh, and interpolate onto denser bands.", "caveats": ["The vertex's step is from 8 k-points, with 62 filled bands and 20 empty ones. The numerical error is about ±0.18 eV, its largest part from the vertex's bands and cycles."]}, "notes": ["QSGW with the vertex, by VASP on top of our DFT code's G₀W₀, on the structure that r²SCAN relaxed in our DFT code, without spin–orbit coupling or phonons. Starting from HSE06, the levels and orbitals are iterated in both G and the screening, first plainly and then with the attraction between electrons and holes in the screening.", "The attraction between electrons and holes makes the electrons screen more strongly, and that is what narrows the gap."], "caution": "Some of these results are doubtful; see the notes after them.", "values": {"band_gap_by_QSGW_with_the_vertex_in_eV": 4.15, "least_direct_gap_by_QSGW_with_the_vertex_in_eV": 4.15}, "structure": {"origin_choice": 2, "cell": {"a": 8.215}, "sites": [["Ge", "8a", 0.125, 0.125, 0.125], ["Ge", "16d", 0.5, 0.5, 0.5], ["N", "32e", 0.2581, 0.2581, 0.2581]], "relaxed_in": "r²SCAN", "starting_structure": "a calculated one from the Materials Project"}, "notes_on_the_results": {"notes": ["Band gap by QSGW with the vertex: 4.15 eV, direct, at Γ. Other k-points, in another valley or along a flat band, lie so near an edge in energy that whether the gap is direct is too close to tell.", "Between the two edge states HSE06 gives a gap of 3.49 eV, one step of GW from it gives 3.94, QSGW gives 4.33 and QSGW with the vertex gives 4.15."], "on_the_method": {"uncertainty_of_the_calculation": {"band gap": "0.18 eV"}}}, "run_times": {"this_calculation": ["Our DFT code, G₀W₀@HSE06 quasiparticle energies with their ground state, 2 runs (14 atoms, 377 bands, 100 eV screening cutoff): 3.5 min (16 k-points) and 5.8 min (3×3×3 k-mesh) on 4 vCPUs (AMD EPYC).", "Our DFT code, G₀W₀@r²SCAN quasiparticle energies with their ground state, 4 runs (14 atoms, 4 k-points): from 31 s (377 bands, 100 eV screening cutoff) to 5.7 min (1,381 bands, 260 eV screening cutoff) on 4 vCPUs (AMD EPYC), summing to 9.1 min.", "Our DFT code, r²SCAN single point with band energies (14 atoms, 4×4×4 k-mesh, bands at 4 k-points): 4 s on 4 vCPUs (AMD EPYC)."]}}